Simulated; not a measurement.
{"material": "Pd(111) on B-ended Ta₂B(001) (CuAl₂ structure)", "family": "metal films on ceramics with which they would react", "design": {"metal": "Pd(111)", "substrate": "Ta2B(001):B"}, "interface": "Pd(111) on B-ended Ta₂B(001) (CuAl₂ structure)", "metal_structure": "fcc", "model": "A clean film on a clean face, at 0 K. It is strained to a common cell with at least six of its atoms to a layer, and never to a smaller one or a multiple of that, even where the two lattices match, so it usually meets the face at many different sites. The work of adhesion is the work to part them, or twice the metal's surface energy if that is less. The contact angle follows from it by the Young–Dupré equation.", "method": "r²SCAN+rVV10 with PAW at 450 eV, in the DFT code. The learned potential PET-MAD searched for the face's reconstruction and the film's placing, and DFT relaxed the lowest that it found, with the ceramic's lower half held and the film's outer layers rigid. There is no dipole correction. Each material's crystal and surface energy, and an insulator's band edges, were calculated once beforehand, and aren't among this design's timed runs.", "check_against_measurements": {"summary": "This method failed its check. On 45 pairs that would react, changes in the work of adhesion were 1.3 J/m² from those of liquid drops, mostly read at second hand, where 0.45 was allowed and predicting none gives 0.94. Under half of the large changes had the right sign. The drops' works were divided by 0.78, for temperature. A real drop lies on the products of its reaction, while this film lies on the unreacted crystal. The angle was not scored, and the height and any barrier are unchecked.", "properties": {}}, "warnings": ["This face's ending names its highest atoms, or an ionic crystal's highest cation, which needn't make up its whole outer plane."], "work_of_adhesion_J_per_m2": 3.78, "work_to_part_J_per_m2": 4.49, "work_to_part_before_sides_relax_J_per_m2": 4.65, "work_to_part_by_PET_MAD_J_per_m2": 3.79, "given_back_as_sides_relax_J_per_m2": {"film": 0.06, "ceramic": 0.1}, "contact_angle_degrees": 0, "metal_surface_energy_J_per_m2": 1.89, "ceramic_surface_energy_mean_of_both_faces_J_per_m2": 3.34, "first_layer_above_highest_ceramic_atom_angstrom": 1.6, "first_layer_to_nearest_ceramic_atom": {"Pd–Ta": {"least_angstrom": 2.56, "mean_angstrom": 2.75, "film_atoms": 15, "film_atoms_near_the_least": 13, "near_means_within_angstrom": 0.35}, "Pd–B": {"least_angstrom": 2.02, "mean_angstrom": 2.41, "film_atoms": 15, "film_atoms_near_the_least": 8, "near_means_within_angstrom": 0.35}}, "in_the_top_angstrom_of_a_cell_of_the_bare_face": "2 B and 4 Ta", "area_angstrom2": 100.1, "film_principal_strains": [0.0281, -0.0107], "angle_as_laid_between_film_shortest_in_plane_bond_and_face_shortest_repeat_degrees": 15.9, "k_mesh": [3, 2, 1], "crystals": ["Ta₂B is indexed in I4/mcm, with a = 5.775 Å, c = 4.853 Å, as DFT relaxed it. It started from the Crystallography Open Database's entry 1511330, which PET-MAD relaxed first."], "structure_relaxed_by_PET_MAD": {"cell_angstrom": [[5.775, 5.775, 0.0], [-11.55, 5.775, 0.0], [0.0, 0.0, 27.507]], "elements": ["Ta", "Ta", "Ta", "Ta", "Ta", "Ta", "Ta", "Ta", "Ta", "Ta", "Ta", "Ta", "B", "B", "B", "B", "B", "B", "Ta", "Ta", "Ta", "Ta", "Ta", "Ta", "Ta", "Ta", "Ta", "Ta", "Ta", "Ta", "B", "B", "B", "B", "B", "B", "Ta", "Ta", "Ta", "Ta", "Ta", "Ta", "Ta", "Ta", "Ta", "Ta", "Ta", "Ta", "B", "B", "B", "B", "B", "B", "Ta", "Ta", "Ta", "Ta", "Ta", "Ta", "Ta", "Ta", "Ta", "Ta", "Ta", "Ta", "B", "B", "B", "B", "B", "B", "Pd", "Pd", "Pd", "Pd", "Pd", "Pd", "Pd", "Pd", "Pd", "Pd", "Pd", "Pd", "Pd", "Pd", "Pd", "Pd", "Pd", "Pd", "Pd", "Pd", "Pd", "Pd", "Pd", "Pd", "Pd", "Pd", "Pd", "Pd", "Pd", "Pd", "Pd", "Pd", "Pd", "Pd", "Pd", "Pd", "Pd", "Pd", "Pd", "Pd", "Pd", "Pd", "Pd", "Pd", "Pd", "Pd", "Pd", "Pd", "Pd", "Pd", "Pd", "Pd", "Pd", "Pd", "Pd", "Pd", "Pd", "Pd", "Pd", "Pd"], "positions_angstrom": [[-0.946, 7.709, 5.5], [-6.721, 7.709, 5.5], [-0.946, 1.934, 5.5], [-4.828, 9.617, 5.5], [0.947, 3.842, 5.5], [-4.828, 3.842, 5.5], [-3.841, 6.723, 5.5], [-9.616, 6.723, 5.5], [1.934, 6.723, 5.5], [-7.709, 4.83, 5.501], [3.841, 4.83, 5.501], [-1.934, 4.83, 5.501], [-2.887, 8.663, 6.632], [2.888, 2.888, 6.632], [-2.887, 2.888, 6.632], [-5.775, 5.776, 6.638], [0.0, 0.001, 6.638], [0.0, 5.776, 6.638], [-3.855, 10.583, 7.89], [1.92, 4.808, 7.89], [-3.855, 4.808, 7.89], [-6.743, 3.856, 7.889], [-6.743, 9.631, 7.889], [-0.968, 3.856, 7.889], [-1.92, 6.743, 7.889], [-7.695, 6.743, 7.889], [-1.92, 0.968, 7.889], [-4.807, 7.696, 7.89], [0.968, 1.92, 7.89], [0.968, 7.696, 7.89], [-5.775, 5.775, 9.082], [0.0, 0.0, 9.082], [-0.0, 5.775, 9.082], [-2.888, 8.663, 9.082], [2.888, 2.888, 9.082], [-2.888, 2.888, 9.082], [-0.986, 7.697, 10.362], [-6.742, 7.675, 10.353], [-0.966, 1.928, 10.328], [-4.787, 9.628, 10.353], [0.96, 3.854, 10.329], [-4.81, 3.874, 10.362], [-3.859, 6.745, 10.366], [-9.636, 6.748, 10.358], [1.91, 6.752, 10.326], [-7.69, 4.802, 10.369], [3.856, 4.808, 10.315], [-1.916, 4.805, 10.364], [-2.888, 8.664, 11.7], [-8.669, 8.645, 11.625], [-2.885, 2.904, 11.648], [-5.778, 5.774, 11.704], [0.017, 0.007, 11.627], [-0.017, 5.773, 11.652], [-3.881, 10.588, 12.832], [1.921, 4.805, 12.705], [-3.864, 4.786, 12.845], [-6.776, 3.885, 12.844], [-6.716, 9.602, 12.694], [-0.99, 3.876, 12.847], [-1.899, 6.751, 12.846], [-7.7, 6.768, 12.832], [-1.913, 0.972, 12.708], [-4.787, 7.672, 12.813], [0.981, 1.906, 12.86], [0.95, 7.712, 12.732], [-5.78, 5.791, 13.639], [-0.085, -0.042, 13.477], [0.092, 5.794, 13.518], [-2.909, 8.666, 13.639], [2.927, 2.975, 13.482], [-2.91, 2.799, 13.509], [-7.083, 9.953, 15.221], [-5.026, 11.8, 15.283], [-7.78, 12.604, 15.279], [-10.436, 13.306, 15.288], [-13.1, 14.057, 15.234], [-4.354, 9.134, 15.195], [-3.151, 13.672, 15.281], [-5.827, 14.474, 15.216], [-8.52, 15.299, 15.291], [-11.176, 15.979, 15.233], [-2.312, 10.968, 15.106], [-9.737, 10.648, 15.278], [-12.431, 11.393, 15.288], [-9.337, 17.992, 15.086], [-0.478, 13.009, 15.194], [-5.867, 8.74, 17.476], [-3.918, 10.649, 17.494], [-6.624, 11.432, 17.528], [-9.327, 12.196, 17.563], [-12.04, 12.978, 17.527], [-14.733, 13.748, 17.474], [-2.001, 12.565, 17.494], [-4.706, 13.352, 17.535], [-7.403, 14.14, 17.537], [-10.107, 14.909, 17.526], [-12.795, 15.668, 17.493], [-8.562, 9.495, 17.528], [-5.497, 16.048, 17.538], [-8.207, 16.852, 17.517], [-10.876, 17.605, 17.474], [-4.739, 7.61, 19.76], [-2.814, 9.536, 19.76], [-5.509, 10.306, 19.76], [-8.204, 11.076, 19.76], [-10.899, 11.846, 19.76], [-13.594, 12.616, 19.76], [-0.889, 11.46, 19.76], [-3.584, 12.231, 19.76], [-6.279, 13.001, 19.76], [-8.974, 13.771, 19.76], [-11.669, 14.541, 19.76], [-1.659, 14.156, 19.76], [-4.354, 14.926, 19.76], [-7.049, 15.696, 19.76], [-9.744, 16.466, 19.76], [-7.049, 9.92, 22.007], [-5.124, 11.846, 22.007], [-7.819, 12.616, 22.007], [-10.514, 13.386, 22.007], [-13.209, 14.156, 22.007], [-4.354, 9.15, 22.007], [-3.199, 13.771, 22.007], [-5.894, 14.541, 22.007], [-8.589, 15.311, 22.007], [-11.284, 16.081, 22.007], [-2.429, 11.076, 22.007], [-9.744, 10.69, 22.007], [-12.439, 11.46, 22.007], [-9.359, 18.006, 22.007], [-0.504, 13.001, 22.007]]}, "structure_relaxed_by_DFT": {"cell_angstrom": [[5.775, 5.775, 0.0], [-11.55, 5.775, 0.0], [0.0, 0.0, 27.507]], "elements": ["Ta", "Ta", "Ta", "Ta", "Ta", "Ta", "Ta", "Ta", "Ta", "Ta", "Ta", "Ta", "B", "B", "B", "B", "B", "B", "Ta", "Ta", "Ta", "Ta", "Ta", "Ta", "Ta", "Ta", "Ta", "Ta", "Ta", "Ta", "B", "B", "B", "B", "B", "B", "Ta", "Ta", "Ta", "Ta", "Ta", "Ta", "Ta", "Ta", "Ta", "Ta", "Ta", "Ta", "B", "B", "B", "B", "B", "B", "Ta", "Ta", "Ta", "Ta", "Ta", "Ta", "Ta", "Ta", "Ta", "Ta", "Ta", "Ta", "B", "B", "B", "B", "B", "B", "Pd", "Pd", "Pd", "Pd", "Pd", "Pd", "Pd", "Pd", "Pd", "Pd", "Pd", "Pd", "Pd", "Pd", "Pd", "Pd", "Pd", "Pd", "Pd", "Pd", "Pd", "Pd", "Pd", "Pd", "Pd", "Pd", "Pd", "Pd", "Pd", "Pd", "Pd", "Pd", "Pd", "Pd", "Pd", "Pd", "Pd", "Pd", "Pd", "Pd", "Pd", "Pd", "Pd", "Pd", "Pd", "Pd", "Pd", "Pd", "Pd", "Pd", "Pd", "Pd", "Pd", "Pd", "Pd", "Pd", "Pd", "Pd", "Pd", "Pd"], "positions_angstrom": [[-0.946, 7.709, 5.5], [-6.721, 7.709, 5.5], [-0.946, 1.934, 5.5], [-4.828, 9.617, 5.5], [0.947, 3.842, 5.5], [-4.828, 3.842, 5.5], [-3.841, 6.723, 5.5], [-9.616, 6.723, 5.5], [1.934, 6.723, 5.5], [-7.709, 4.83, 5.501], [3.841, 4.83, 5.501], [-1.934, 4.83, 5.501], [-2.887, 8.663, 6.632], [2.888, 2.888, 6.632], [-2.887, 2.888, 6.632], [-5.775, 5.776, 6.638], [0.0, 0.001, 6.638], [0.0, 5.776, 6.638], [-3.855, 10.583, 7.89], [1.92, 4.808, 7.89], [-3.855, 4.808, 7.89], [-6.743, 3.856, 7.889], [-6.743, 9.631, 7.889], [-0.968, 3.856, 7.889], [-1.92, 6.743, 7.889], [-7.695, 6.743, 7.889], [-1.92, 0.968, 7.889], [-4.807, 7.696, 7.89], [0.968, 1.92, 7.89], [0.968, 7.696, 7.89], [-5.775, 5.775, 9.082], [0.0, 0.0, 9.082], [0.0, 5.775, 9.082], [-2.888, 8.663, 9.082], [2.888, 2.888, 9.082], [-2.888, 2.888, 9.082], [-0.978, 7.704, 10.325], [-6.728, 7.68, 10.315], [-0.957, 1.933, 10.301], [-4.793, 9.616, 10.314], [0.956, 3.848, 10.304], [-4.818, 3.866, 10.324], [-3.843, 6.73, 10.319], [-9.629, 6.742, 10.324], [1.919, 6.743, 10.296], [-7.702, 4.815, 10.322], [3.856, 4.808, 10.296], [-1.917, 4.809, 10.332], [-2.885, 8.665, 11.65], [-8.661, 8.65, 11.573], [-2.882, 2.899, 11.593], [-5.778, 5.772, 11.649], [0.015, 0.001, 11.568], [-0.007, 5.773, 11.602], [-3.867, 10.597, 12.772], [1.938, 4.811, 12.675], [-3.85, 4.794, 12.796], [-6.778, 3.889, 12.783], [-6.69, 9.581, 12.675], [-0.973, 3.865, 12.823], [-1.906, 6.739, 12.8], [-7.709, 6.755, 12.774], [-1.919, 0.957, 12.67], [-4.776, 7.662, 12.747], [0.969, 1.921, 12.827], [0.933, 7.734, 12.688], [-5.781, 5.791, 13.56], [-0.072, -0.039, 13.408], [0.098, 5.808, 13.464], [-2.906, 8.67, 13.557], [2.932, 2.962, 13.418], [-2.913, 2.798, 13.446], [-7.098, 9.954, 15.181], [-5.02, 11.79, 15.228], [-7.777, 12.606, 15.228], [-10.431, 13.289, 15.231], [-13.091, 14.046, 15.141], [-4.359, 9.13, 15.096], [-3.15, 13.658, 15.226], [-5.833, 14.466, 15.128], [-8.523, 15.302, 15.229], [-11.169, 15.962, 15.139], [-2.312, 10.963, 15.024], [-9.754, 10.633, 15.232], [-12.445, 11.389, 15.227], [-9.341, 17.99, 15.029], [-0.478, 13.007, 15.101], [-5.869, 8.74, 17.397], [-3.915, 10.646, 17.425], [-6.624, 11.43, 17.465], [-9.33, 12.192, 17.491], [-12.044, 12.98, 17.452], [-14.732, 13.747, 17.401], [-2.001, 12.561, 17.426], [-4.72, 13.361, 17.474], [-7.412, 14.14, 17.468], [-10.116, 14.906, 17.451], [-12.797, 15.667, 17.419], [-8.566, 9.491, 17.467], [-5.505, 16.051, 17.469], [-8.212, 16.851, 17.455], [-10.878, 17.6, 17.402], [-4.747, 7.618, 19.675], [-2.822, 9.543, 19.675], [-5.517, 10.313, 19.675], [-8.212, 11.083, 19.675], [-10.908, 11.854, 19.675], [-13.603, 12.624, 19.675], [-0.897, 11.468, 19.675], [-3.592, 12.238, 19.675], [-6.287, 13.008, 19.675], [-8.982, 13.778, 19.675], [-11.678, 14.548, 19.675], [-1.667, 14.164, 19.675], [-4.362, 14.934, 19.675], [-7.057, 15.704, 19.675], [-9.752, 16.474, 19.675], [-7.057, 9.928, 21.922], [-5.132, 11.853, 21.922], [-7.828, 12.624, 21.922], [-10.523, 13.394, 21.922], [-13.218, 14.164, 21.922], [-4.362, 9.158, 21.922], [-3.207, 13.778, 21.922], [-5.902, 14.548, 21.922], [-8.598, 15.319, 21.922], [-11.293, 16.089, 21.922], [-2.437, 11.083, 21.922], [-9.752, 10.698, 21.922], [-12.448, 11.468, 21.922], [-9.368, 18.014, 21.922], [-0.512, 13.008, 21.922]]}, "work_of_adhesion_is_capped": "The calculated work to part is larger than the metal's own work of cohesion, so the work of adhesion is the latter. The work to part is the interface's, and a margin of under about 0.1 J/m² doesn't settle which would break first.", "notes_on_the_results": {"warnings": ["By PET-MAD's energies of known phases, these two would react, by 0.30 eV an atom. This is their contact before any new phase has grown."]}, "run_times": ["search of a film's placings with PET-MAD (132 atoms): 59 s on 16 vCPUs (AMD EPYC).", "r²SCAN+rVV10 relaxation of a slab, 5 runs (60 to 132 atoms): 61 to 238 s each on 16 vCPUs (AMD EPYC, Intel Xeon)."]}